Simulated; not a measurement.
{"series": "Guests making the same hops into vacancies of amorphous TiB₂: hop 1, between sites of Ti", "what_changes": "the guest", "about": "These values are gathered from the members' own records, and the series may have further members that aren't given here. A pair of members is compared in the methods that have both. The methods disagree on it if two put it in opposite orders, each by more than any stated margin, and it's otherwise too close to tell if one is within that margin. Signs are counted likewise. A percentage is null where the mean size is within the margin. Agreement between methods doesn't show that they're right.", "quantities": [{"quantity": "the energy of putting the guest on that site, against both elements, in eV", "methods_and_checks": ["Plane-wave PAW DFT, on paths that a learned potential proposed, in cells of 100 to 120 atoms that learned potentials quenched. The other methods are single points on them, and PBEsol's and RPBE's are scaled to their own volumes. This sort of host hasn't been checked. In metallic glasses, changes between guests in the main method's mean activation over the host's own atom missed those in measured activation energies of diffusion by 105% of their size. Sites differ, and one guest's barriers in one host scatter by a median 60% of their mean."], "members": [{"member": "Li", "r²SCAN": 1.92, "PBEsol": 2.12, "RPBE": 1.85}, {"member": "Be", "r²SCAN": 2.49, "PBEsol": 2.48, "RPBE": 2.29}, {"member": "B", "note": "With no vacancy beside it, the guest slid 1.3 Å off the site.", "r²SCAN": 3.68, "PBEsol": 3.71, "RPBE": 3.43}, {"member": "Na", "r²SCAN": 3.66, "PBEsol": 3.97, "RPBE": 3.75}, {"member": "Mg", "r²SCAN": 2.3, "PBEsol": 2.44, "RPBE": 2.24}, {"member": "Al", "r²SCAN": 2.17, "PBEsol": 2.16, "RPBE": 2.0}, {"member": "P", "r²SCAN": 3.51, "PBEsol": 3.31, "RPBE": 3.28}, {"member": "K", "r²SCAN": 6.39, "PBEsol": 6.38, "RPBE": 6.53}, {"member": "V", "r²SCAN": 0.43, "PBEsol": 0.42, "RPBE": 0.36}, {"member": "Cr"}, {"member": "Mn"}, {"member": "Fe"}, {"member": "Co"}, {"member": "Ni"}, {"member": "Cu", "r²SCAN": 2.59, "PBEsol": 2.6, "RPBE": 2.41}, {"member": "Zn", "r²SCAN": 2.88, "PBEsol": 2.91, "RPBE": 2.75}, {"member": "Ga", "r²SCAN": 3.13, "PBEsol": 3.05, "RPBE": 2.98}, {"member": "Ge", "r²SCAN": 3.93, "PBEsol": 3.66, "RPBE": 3.64}, {"member": "Y", "r²SCAN": 1.73, "PBEsol": 1.57, "RPBE": 1.64}, {"member": "Zr", "r²SCAN": 0.41, "PBEsol": 0.33, "RPBE": 0.37}, {"member": "Nb", "r²SCAN": 0.57, "PBEsol": 0.52, "RPBE": 0.49}, {"member": "Mo", "r²SCAN": 1.03, "RPBE": 0.87}, {"member": "Ru", "r²SCAN": 1.06, "PBEsol": 1.06, "RPBE": 0.93}, {"member": "Rh", "r²SCAN": 1.08, "PBEsol": 1.09, "RPBE": 0.95}, {"member": "Pd", "r²SCAN": 1.89, "PBEsol": 1.84, "RPBE": 1.72}, {"member": "Ag", "r²SCAN": 3.62, "PBEsol": 3.52, "RPBE": 3.44}, {"member": "In", "r²SCAN": 4.16, "PBEsol": 4.14, "RPBE": 4.14}, {"member": "Sn", "r²SCAN": 4.6, "PBEsol": 4.45, "RPBE": 4.41}, {"member": "Sb", "r²SCAN": 5.15, "PBEsol": 4.76, "RPBE": 4.82}, {"member": "La", "r²SCAN": 3.25, "PBEsol": 3.38, "RPBE": 3.08}, {"member": "Hf", "r²SCAN": 0.45, "PBEsol": 0.42, "RPBE": 0.46}, {"member": "Ta", "r²SCAN": 0.64, "PBEsol": 0.59, "RPBE": 0.57}, {"member": "W", "r²SCAN": 1.35, "PBEsol": 1.2, "RPBE": 1.17}, {"member": "Re", "r²SCAN": 1.24, "PBEsol": 1.19, "RPBE": 1.12}, {"member": "Ir", "r²SCAN": 1.26, "PBEsol": 1.3, "RPBE": 1.14}, {"member": "Pt", "r²SCAN": 1.65, "PBEsol": 1.7, "RPBE": 1.53}, {"member": "Au", "r²SCAN": 3.3, "PBEsol": 3.21, "RPBE": 3.11}, {"member": "Bi", "r²SCAN": 6.26, "PBEsol": 5.87, "RPBE": 5.9}]}, {"quantity": "the guest's binding to the vacancy, positive where they attract, in eV", "methods_and_checks": ["Plane-wave PAW DFT, on paths that a learned potential proposed, in cells of 100 to 120 atoms that learned potentials quenched. The other methods are single points on them, and PBEsol's and RPBE's are scaled to their own volumes. This sort of host hasn't been checked. In metallic glasses, changes between guests in the main method's mean activation over the host's own atom missed those in measured activation energies of diffusion by 105% of their size. Sites differ, and one guest's barriers in one host scatter by a median 60% of their mean."], "members": [{"member": "Li", "note": "Its record lists a doubt.", "r²SCAN": -0.16, "PBEsol": -0.19, "RPBE": -0.16}, {"member": "Be", "r²SCAN": -0.11, "PBEsol": -0.04, "RPBE": -0.12}, {"member": "B", "note": "Its record lists a doubt.", "r²SCAN": -0.34, "PBEsol": -0.31, "RPBE": -0.4}, {"member": "Na", "note": "Its record lists a doubt.", "r²SCAN": -0.05, "PBEsol": -0.04, "RPBE": -0.03}, {"member": "Mg", "note": "Its record lists a doubt.", "r²SCAN": 0.06, "PBEsol": 0.05, "RPBE": 0.05}, {"member": "Al", "note": "Its record lists a doubt.", "r²SCAN": -0.07, "PBEsol": -0.06, "RPBE": -0.08}, {"member": "P", "r²SCAN": -0.33, "PBEsol": -0.43, "RPBE": -0.33}, {"member": "K", "note": "Its record lists a doubt.", "r²SCAN": -0.02, "PBEsol": 0.04, "RPBE": 0.04}, {"member": "V", "r²SCAN": -0.15, "PBEsol": -0.14, "RPBE": -0.14}, {"member": "Cr"}, {"member": "Mn"}, {"member": "Fe"}, {"member": "Co"}, {"member": "Ni"}, {"member": "Cu", "r²SCAN": -0.18, "PBEsol": -0.18, "RPBE": -0.17}, {"member": "Zn", "r²SCAN": -0.11, "PBEsol": -0.13, "RPBE": -0.11}, {"member": "Ga", "r²SCAN": -0.16, "PBEsol": -0.17, "RPBE": -0.15}, {"member": "Ge", "note": "Its record lists a doubt.", "r²SCAN": -0.36, "PBEsol": -0.36, "RPBE": -0.29}, {"member": "Y", "note": "Beside the vacancy the guest led to an arrangement that is lower for the host's own atom too, and that gain would count as binding."}, {"member": "Zr", "r²SCAN": 0.11, "PBEsol": 0.1, "RPBE": 0.11}, {"member": "Nb", "r²SCAN": 0.16, "PBEsol": 0.15, "RPBE": 0.15}, {"member": "Mo", "note": "Its record lists a doubt.", "r²SCAN": 0.03, "PBEsol": 0.03, "RPBE": 0.02}, {"member": "Ru", "note": "Its record lists a doubt.", "r²SCAN": -0.14, "PBEsol": -0.16, "RPBE": -0.19}, {"member": "Rh", "note": "Its record lists a doubt.", "PBEsol": -0.24, "RPBE": -0.25}, {"member": "Pd", "r²SCAN": -0.22, "PBEsol": -0.19, "RPBE": -0.18}, {"member": "Ag", "r²SCAN": -0.11, "PBEsol": -0.11, "RPBE": -0.09}, {"member": "In", "r²SCAN": 0.05, "PBEsol": 0.03, "RPBE": 0.05}, {"member": "Sn", "note": "Its record lists a doubt.", "r²SCAN": 0.01, "PBEsol": -0.01, "RPBE": 0.03}, {"member": "Sb", "note": "Beside the vacancy the guest led to an arrangement that is lower for the host's own atom too, and that gain would count as binding."}, {"member": "La", "note": "Beside the vacancy the guest led to an arrangement that is lower for the host's own atom too, and that gain would count as binding."}, {"member": "Hf", "r²SCAN": 0.19, "PBEsol": 0.2, "RPBE": 0.19}, {"member": "Ta", "r²SCAN": 0.17, "PBEsol": 0.17, "RPBE": 0.16}, {"member": "W", "note": "Its record lists a doubt.", "r²SCAN": 0.06, "PBEsol": 0.07, "RPBE": 0.06}, {"member": "Re", "note": "Its record lists a doubt.", "r²SCAN": -0.15, "PBEsol": -0.15, "RPBE": -0.15}, {"member": "Ir", "note": "Its record lists a doubt.", "r²SCAN": -0.21, "PBEsol": -0.16, "RPBE": -0.19}, {"member": "Pt", "r²SCAN": -0.2, "PBEsol": -0.16, "RPBE": -0.16}, {"member": "Au", "note": "Its record lists a doubt.", "r²SCAN": -0.12, "PBEsol": -0.14, "RPBE": -0.1}, {"member": "Bi", "note": "Beside the vacancy the guest led to an arrangement that is lower for the host's own atom too, and that gain would count as binding."}]}, {"quantity": "the hop's barrier, in eV", "methods_and_checks": ["Plane-wave PAW DFT, on paths that a learned potential proposed, in cells of 100 to 120 atoms that learned potentials quenched. The other methods are single points on them, and PBEsol's and RPBE's are scaled to their own volumes. This sort of host hasn't been checked. In metallic glasses, changes between guests in the main method's mean activation over the host's own atom missed those in measured activation energies of diffusion by 105% of their size. Sites differ, and one guest's barriers in one host scatter by a median 60% of their mean."], "members": [{"member": "Li", "note": "Its record lists a doubt.", "PBEsol": 0.5, "RPBE": 0.57}, {"member": "Be", "note": "From both sites the guest relaxed to within 1 Å of one place, so it makes no hop between them."}, {"member": "B", "note": "Its record lists a doubt.", "r²SCAN": 0.43, "PBEsol": 0.33, "RPBE": 0.36}, {"member": "Na", "note": "Its record lists a doubt.", "PBEsol": 0.58}, {"member": "Mg", "note": "Its record lists a doubt.", "r²SCAN": 0.78, "PBEsol": 0.58, "RPBE": 0.74}, {"member": "Al", "note": "Its record lists a doubt.", "PBEsol": 0.67, "RPBE": 0.81}, {"member": "P", "r²SCAN": 0.81, "PBEsol": 0.61, "RPBE": 0.78}, {"member": "K", "note": "Its record lists a doubt.", "r²SCAN": 0.56, "PBEsol": 0.42, "RPBE": 0.55}, {"member": "Ti", "r²SCAN": 1.7, "PBEsol": 1.71, "RPBE": 1.64}, {"member": "V", "r²SCAN": 1.96, "PBEsol": 2.02, "RPBE": 1.88}, {"member": "Cr"}, {"member": "Mn"}, {"member": "Fe"}, {"member": "Co"}, {"member": "Ni"}, {"member": "Cu", "note": "From both sites the guest relaxed to within 1 Å of one place, so it makes no hop between them."}, {"member": "Zn", "note": "From both sites the guest relaxed to within 1 Å of one place, so it makes no hop between them."}, {"member": "Ga", "note": "From both sites the guest relaxed to within 1 Å of one place, so it makes no hop between them."}, {"member": "Ge", "note": "Its record lists a doubt.", "r²SCAN": 0.5, "PBEsol": 0.39, "RPBE": 0.52}, {"member": "Y", "note": "Its record lists a doubt.", "r²SCAN": 1.18, "PBEsol": 1.27, "RPBE": 1.18}, {"member": "Zr", "r²SCAN": 1.84, "PBEsol": 1.85, "RPBE": 1.78}, {"member": "Nb", "r²SCAN": 2.36, "PBEsol": 2.36, "RPBE": 2.26}, {"member": "Mo", "note": "Its record lists a doubt.", "r²SCAN": 2.72, "PBEsol": 2.66, "RPBE": 2.61}, {"member": "Ru", "note": "Its record lists a doubt.", "r²SCAN": 1.69, "PBEsol": 1.74, "RPBE": 1.62}, {"member": "Rh", "note": "Its record lists a doubt.", "r²SCAN": 0.95, "PBEsol": 1.04, "RPBE": 0.99}, {"member": "Pd", "note": "From both sites the guest relaxed to within 1 Å of one place, so it makes no hop between them."}, {"member": "Ag", "note": "From both sites the guest relaxed to within 1 Å of one place, so it makes no hop between them."}, {"member": "In", "note": "From both sites the guest relaxed to within 1 Å of one place, so it makes no hop between them."}, {"member": "Sn", "note": "Its record lists a doubt.", "PBEsol": 0.59, "RPBE": 0.82}, {"member": "Sb", "note": "Its record lists a doubt.", "r²SCAN": 0.95, "PBEsol": 0.87}, {"member": "La", "note": "From both sites the guest relaxed to within 1 Å of one place, so it makes no hop between them."}, {"member": "Hf", "r²SCAN": 1.92, "PBEsol": 1.91, "RPBE": 1.85}, {"member": "Ta", "r²SCAN": 2.48, "PBEsol": 2.48, "RPBE": 2.37}, {"member": "W", "note": "Its record lists a doubt.", "r²SCAN": 2.87, "PBEsol": 2.8, "RPBE": 2.76}, {"member": "Re", "note": "Its record lists a doubt.", "r²SCAN": 2.61, "PBEsol": 2.57, "RPBE": 2.51}, {"member": "Ir", "note": "Its record lists a doubt.", "r²SCAN": 1.24, "PBEsol": 1.19, "RPBE": 1.17}, {"member": "Pt", "note": "From both sites the guest relaxed to within 1 Å of one place, so it makes no hop between them."}, {"member": "Au", "note": "Its record lists a doubt.", "PBEsol": 0.15}, {"member": "Bi", "note": "Its record lists a doubt.", "r²SCAN": 1.84, "PBEsol": 1.6, "RPBE": 1.72}]}, {"quantity": "the energy of forming the vacancy beside the guest and making the hop, over that for the host's own atom, in eV", "methods_and_checks": ["Plane-wave PAW DFT, on paths that a learned potential proposed, in cells of 100 to 120 atoms that learned potentials quenched. The other methods are single points on them, and PBEsol's and RPBE's are scaled to their own volumes. This sort of host hasn't been checked. In metallic glasses, changes between guests in the main method's mean activation over the host's own atom missed those in measured activation energies of diffusion by 105% of their size. Sites differ, and one guest's barriers in one host scatter by a median 60% of their mean."], "members": [{"member": "Li", "note": "Its record lists a doubt.", "PBEsol": -1.02, "RPBE": -0.9}, {"member": "Be", "note": "From both sites the guest relaxed to within 1 Å of one place, so it makes no hop between them."}, {"member": "B", "note": "Its record lists a doubt.", "r²SCAN": -0.93, "PBEsol": -1.06}, {"member": "Na", "note": "Its record lists a doubt.", "r²SCAN": -1.03, "PBEsol": -1.09, "RPBE": -0.98}, {"member": "Mg", "note": "Its record lists a doubt.", "r²SCAN": -0.98, "PBEsol": -1.18, "RPBE": -0.95}, {"member": "Al", "note": "Its record lists a doubt.", "PBEsol": -0.97, "RPBE": -0.74}, {"member": "P", "r²SCAN": -0.56, "PBEsol": -0.66, "RPBE": -0.53}, {"member": "K", "note": "Its record lists a doubt.", "r²SCAN": -1.12, "PBEsol": -1.33, "RPBE": -1.12}, {"member": "V", "r²SCAN": 0.41, "PBEsol": 0.44, "RPBE": 0.38}, {"member": "Cr"}, {"member": "Mn"}, {"member": "Fe"}, {"member": "Co"}, {"member": "Ni"}, {"member": "Cu", "note": "From both sites the guest relaxed to within 1 Å of one place, so it makes no hop between them."}, {"member": "Zn", "note": "From both sites the guest relaxed to within 1 Å of one place, so it makes no hop between them."}, {"member": "Ga", "note": "From both sites the guest relaxed to within 1 Å of one place, so it makes no hop between them."}, {"member": "Ge", "note": "Its record lists a doubt.", "r²SCAN": -0.85, "PBEsol": -0.96}, {"member": "Y", "note": "Beside the vacancy the guest led to an arrangement that is lower for the host's own atom too, and that gain would count as binding."}, {"member": "Zr", "r²SCAN": 0.02, "PBEsol": 0.04, "RPBE": 0.03}, {"member": "Nb", "r²SCAN": 0.49, "PBEsol": 0.5, "RPBE": 0.47}, {"member": "Mo", "note": "Its record lists a doubt.", "r²SCAN": 0.99, "PBEsol": 0.92, "RPBE": 0.95}, {"member": "Ru", "note": "Its record lists a doubt.", "r²SCAN": 0.13, "PBEsol": 0.2, "RPBE": 0.17}, {"member": "Rh", "note": "Its record lists a doubt.", "r²SCAN": -0.47, "PBEsol": -0.42, "RPBE": -0.4}, {"member": "Pd", "note": "From both sites the guest relaxed to within 1 Å of one place, so it makes no hop between them."}, {"member": "Ag", "note": "From both sites the guest relaxed to within 1 Å of one place, so it makes no hop between them."}, {"member": "In", "note": "From both sites the guest relaxed to within 1 Å of one place, so it makes no hop between them."}, {"member": "Sn", "note": "Its record lists a doubt.", "PBEsol": -1.11, "RPBE": -0.84}, {"member": "Sb", "note": "Beside the vacancy the guest led to an arrangement that is lower for the host's own atom too, and that gain would count as binding."}, {"member": "La", "note": "From both sites the guest relaxed to within 1 Å of one place, so it makes no hop between them."}, {"member": "Hf", "r²SCAN": 0.02, "PBEsol": 0.01, "RPBE": 0.02}, {"member": "Ta", "r²SCAN": 0.61, "PBEsol": 0.59, "RPBE": 0.57}, {"member": "W", "note": "Its record lists a doubt.", "r²SCAN": 1.11, "PBEsol": 1.02, "RPBE": 1.06}, {"member": "Re", "note": "Its record lists a doubt.", "r²SCAN": 1.06, "PBEsol": 1.0, "RPBE": 1.02}, {"member": "Ir", "note": "Its record lists a doubt.", "r²SCAN": -0.24, "PBEsol": -0.35}, {"member": "Pt", "note": "From both sites the guest relaxed to within 1 Å of one place, so it makes no hop between them."}, {"member": "Au", "note": "Its record lists a doubt.", "r²SCAN": -1.28, "PBEsol": -1.42, "RPBE": -1.25}, {"member": "Bi", "note": "Beside the vacancy the guest led to an arrangement that is lower for the host's own atom too, and that gain would count as binding."}]}]}